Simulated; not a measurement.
{"formula": "C20H22Cl2CuN2O2", "space_group": "P-1", "property": "refractive index and optical absorption", "method": {"name": "r²SCAN+rVV10 by independent particles, moved to HSE06's gap, without excitons, local fields, phonons or spin–orbit coupling", "program": "dft", "known_error": "We have no test on magnets, and in our tests on 54 other crystals with direct gaps over 1.2 eV, it missed the refractive index measured below the gap by 3% on average."}, "notes": ["In a magnet one shift for all transitions is crude, and those within an ion's own shell, which colour many such crystals, are missing. Local fields, which are strong in a molecule or a molecular ion, would lower the index most along its bonds, and can halve the birefringence, though they hardly changed a carbonate's.", "The onsets share the error of HSE06's gap. In our tests on nine magnetic oxides of copper, HSE06's gap was always wider than the measured one, by 1.4 eV on average.", "Coordinates of k are in the reciprocal axes of the conventional cell.", "The remaining notes are on the crystal's structure and ground state.", "r²SCAN binds monovalent Cu in oxides too weakly against divalent Cu and the metal, by about 0.1 eV for each Cu atom in our test against measurement. So it makes Cu₂O unstable against CuO and Cu, though the real one is stable.", "Without a U, the gap in r²SCAN+rVV10 of a compound with moments on an open d shell can be several times too narrow.", "r²SCAN+rVV10 can choose the wrong magnetic order, or give one to a crystal that really has none."], "caution": "Some of these results are doubtful; see the notes after them.", "values": {"refractive_index_at_long_wavelengths": 1.81, "electronic_permittivity": 3.28, "refractive_index_at_589_nm": 1.87, "refractive_index_at_589_nm_by_polarisation": {"at 32° from a": 1.56, "at 61° from b": 1.89, "at 25° from c": 2.11}, "birefringence_at_long_wavelengths": 0.477, "birefringence_at_589_nm": 0.546, "abbe_number": 18, "onset_of_direct_absorption_at_1_per_μm_eV": 3.53, "onset_above_band_gap_eV": 0.57, "onset_of_direct_absorption_at_10_per_μm_eV": 3.94, "direct_absorption_at_589_nm_per_μm": 0, "efficiency_of_an_ideal_solar_cell_0.5_μm_thick_by_direct_absorption_percent": 1.9}, "structure": {"cell": {"a": 7.01, "b": 8.431, "c": 8.95, "alpha": 63.59, "beta": 81.7, "gamma": 73.41}, "sites": [["N", "2i", 0.2285, 0.8391, 0.1546], ["H", "2i", 0.0091, 0.5355, 0.6146], ["H", "2i", 0.1049, 0.5316, 0.8702], ["H", "2i", 0.2459, 0.6201, 0.1045], ["H", "2i", 0.3359, 0.9103, 0.5336], ["H", "2i", 0.3595, 0.4883, 0.4023], ["H", "2i", 0.377, 0.7665, 0.3658], ["H", "2i", 0.4046, 0.2037, 0.982], ["H", "2i", 0.4181, 0.8309, 0.8769], ["H", "2i", 0.4117, 0.3852, 0.0282], ["H", "2i", 0.4161, 0.4422, 0.6781], ["H", "2i", 0.4795, 0.5995, 0.729], ["Cu", "1a", 0, 0, 0], ["C", "2i", 0.0111, 0.6547, 0.7807], ["C", "2i", 0.0436, 0.3433, 0.3622], ["C", "2i", 0.0541, 0.1897, 0.1846], ["C", "2i", 0.168, 0.1855, 0.4754], ["C", "2i", 0.1822, 0.0312, 0.3016], ["C", "2i", 0.2382, 0.032, 0.4457], ["C", "2i", 0.2667, 0.8699, 0.2745], ["C", "2i", 0.3505, 0.6727, 0.1377], ["C", "2i", 0.4593, 0.5227, 0.2933], ["C", "2i", 0.4963, 0.7326, 0.9917], ["O", "2i", 0.0005, 0.8014, 0.9518], ["Cl", "2i", 0.2314, 0.183, 0.6583]], "relaxed_in": "r²SCAN+rVV10", "starting_structure": "a measured one from the Crystallography Open Database"}, "ground_state": {"method": "r²SCAN+rVV10", "program": "dft", "energy_above_hull_meV_per_atom": 227, "magnetic_order": "ferromagnetic", "kind_of_order_is_decided_in_this_method": false}, "notes_on_the_results": {"notes": ["Every transition is moved up by 1.32 eV, which makes the least direct gap 2.98 eV, as in HSE06. That is also its band gap, to within 0.02 eV.", "The transition across r²SCAN+rVV10's least direct gap, at a point near k = (0.17, −0.23, 0.04), is forbidden or nearly so: its Kane energy 2|p|²/m is under 0.01 eV. The first transition at that point whose mean Kane energy is 1 eV or more lies 2.24 eV higher.", "Direct absorption that is under 1 per μm, but can still matter in a thick piece, begins at the least direct gap of 2.98 eV.", "Some polarisation reaches 1 per μm at 3.10 eV, but from 3.25 to 3.50 eV none does, and only at 3.75 eV do they all. The first polarisation lies at 13° from c and the last at 41° from a, 82° apart. In between, the strongest absorption falls back to 0.44 per μm, at 3.33 eV.", "Up to 10 eV, the mean ε₂, smoothed by 0.1 eV, has peaks of 2.1 at 4.1 eV, 3.4 at 5.1 eV, 4.0 at 5.7 eV and 1.7 at 6.9 eV.", "Sunlight (AM1.5G) offers 2.1 mA/cm² above the band gap of 2.96 eV, of which a film 500 nm thick on a mirror, with no reflection at its front, absorbs 0.8. With only the radiative loss of a perfect absorber with that gap, a film's efficiency would be 1.9%.", "A weaker band lies below the main absorption, and the onset at 1 per μm may be either's.", "The remaining notes are on the crystal's structure and ground state.", "Its volume ends 7% smaller than in the measured structure from which it began. The calculation leaves out thermal and zero-point expansion.", "The magnetic order is undecided, since the lowest states are too close to rank with confidence. The spins lie 7.0 Å or more apart and hardly couple, so they would be paramagnetic at all but the lowest temperatures.", "The gap depends on the order: in r²SCAN+rVV10 and on the same k-points, another state, with opposed spins and no net moment, has a gap that is 0.07 eV wider."]}, "run_times": {"this_property": ["HSE06 single point with band energies (49 atoms, 18 k-points, bands at 7 k-points, spin-polarised): 84 s on 16 vCPUs (Intel Xeon).", "r²SCAN+rVV10 single point with independent-particle optics (49 atoms, 96 k-points, 48-point k-mesh for the optics, 193 bands, k·p interpolation between the k-points, spin-polarised): 1.7 min on 16 vCPUs (AMD EPYC).", "r²SCAN+rVV10 single point with independent-particle optics (49 atoms, 96 k-points, 1 k-point for the optics, 63 empty bands, spin-polarised): 3.1 min on 16 vCPUs (Intel Xeon).", "Together these used 98 vCPU-minutes."]}}